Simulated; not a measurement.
{"formula": "AgC3O5N5", "space_group": "P2_1/c", "property": "point defect", "of": {"defect": "Cl on O's site", "site": ["O", "4e", 0.1786, 0.6768, 0.2042]}, "method": {"name": "r²SCAN supercell at one k-point, searched from several starting structures in PBEsol, corrected for its size, and set against HSE06's band edges", "program": "VASP 6.6.1, with our DFT code for the band edges and the permittivity, and pydefect 0.10.1 for the correction"}, "notes": ["Only the nearest neighbours are listed, so longer bonds may be left out.", "The remaining notes are on the crystal's structure and ground state.", "r²SCAN puts Cu's and Ag's filled d levels too high, so such a compound's gap is typically 0.8 to 1.5 eV too narrow, and can close."], "caution": "Some of these results are doubtful; see the notes after them.", "structure": {"cell": {"a": 10.09, "b": 5.091, "c": 14.322, "beta": 103.53}, "sites": [["Ag", "4e", 0.1285, 0.1582, 0.1314], ["C", "4e", 0.2149, 0.5266, 0.3564], ["C", "4e", 0.3201, 0.1505, 0.8413], ["C", "4e", 0.4531, 0.2052, 0.9017], ["O", "4e", 0.0546, 0.66, 0.7954], ["O", "4e", 0.0969, 0.6635, 0.4681], ["O", "4e", 0.1786, 0.6768, 0.2042], ["O", "4e", 0.2292, 0.1791, 0.9966], ["O", "4e", 0.4241, 0.0526, 0.2781], ["N", "4e", 0.1456, 0.6885, 0.2831], ["N", "4e", 0.1771, -0.008, 0.9428], ["N", "4e", 0.3056, 0.1994, 0.2656], ["N", "4e", 0.4714, 0.5977, 0.5139], ["N", "4e", 0.4882, 0.6112, 0.1387]], "relaxed_in": "r²SCAN", "starting_structure": "a measured one from the Crystallography Open Database"}, "values": {"stable_charges": null, "transition_levels": null, "formation_energy_with_fermi_level_at_valence_band_top_eV": null, "formation_energy_with_fermi_level_in_mid_gap_eV": null}, "ground_state": {"method": "r²SCAN", "program": "our DFT code", "energy_above_hull_meV_per_atom": 906, "magnetic_order": "none"}, "notes_on_the_results": {"notes": ["Charges from +1 to −1 were calculated, in a supercell of 112 atoms whose images lie 10.2 Å apart. There, at one mean-value k-point, away from Γ, VASP relaxed 13 defect structures with PBEsol, and then, with r²SCAN, the best at each charge that the defect held. A relaxation stops, often at its first step in the second functional, once it is predicted to gain under 4 meV more in the first or 8 meV in the second, and that gain is counted. One that runs out of steps may have up to 50 meV left. The size correction (after Kumagai and Oba) uses a static permittivity of 4.0 to 5.4 by axis. Of three sites it is on the one that is lowest at a charge of +1, by 0.19 and 1.68 eV in PBEsol. Its other charges were started only there, and on another site its levels may differ. Of the five sites that O has, only three were calculated.", "The band edges are HSE06's, by our DFT code, 2.7 eV apart. Aligned by the mean electrostatic potential, HSE06's valence-band top lies 0.76 eV below r²SCAN's, and its conduction-band bottom 0.48 eV above r²SCAN's, whose gap is 1.46 eV with the supercell's settings. Unless it is said below, a deep level stays put while those edges move, so its depth changes by that edge's shift.", "The defect's levels aren't settled, since at a charge of −1 a run didn't finish or didn't settle.", "The study goes on without counting those runs of the defect, so none of the numbers below is settled. As the Fermi level rises through the gap, the defect's charge goes from +1 to 0, then −1. (+1/0) lies 0.99 eV above the valence-band top and 1.70 eV below the conduction-band bottom. (0/−1) lies 2.17 eV above the valence-band top and 0.53 eV below the conduction-band bottom. A missing state could only deepen the donor level.", "At a charge of +1, it has 1 N at 1.80 Å, where O had 1 N at 1.25 Å, and lies 0.5 Å off the site. At a charge of 0, with one unpaired electron and 89% of the atoms' spin on one N, one Cl and one O, it has 1 N at 2.52 Å, 2 Ag at 2.61 Å and 1 O at 2.89 Å, where O had 1 N at 1.25 Å and 1 Ag at 2.67 Å, and lies 1.0 Å off the site. At a charge of −1, it has 2 Ag at 2.52 to 2.55 Å, 1 N at 2.88 Å and 1 O at 2.90 Å, where O had 1 N at 1.25 Å and 1 Ag at 2.67 Å (of which 1 N is now 3.09 Å away), and lies 1.6 Å off the site.", "Formation energy, not settled: 0.30 eV with the Fermi level in mid-gap (−0.69 eV at the valence-band top and −0.22 eV at the conduction-band bottom), with chemical potentials, counted from the elements at 0 K, of −1.28 eV for Cl and −2.05 eV for O, in equilibrium with elemental Ag, elemental C, solid CO₂ from the Materials Project and solid AgCl from the Materials Project. By these energies the crystal can't form from N₂ and O₂ at 1000 K and 1 bar (−1.03 eV for N and −1.10 eV for O), so, of the growths that its competing phases allow, the one that needs the least of those gases is taken, whether or not it is the best. Where the energy is below zero, the defect would form until it had moved the Fermi level. These energies put the crystal 900 meV per atom above its competing phases of other formulas, so it is taken as level with them, which narrows the chemical potentials' range or fixes them.", "At a charge of +1 the defect can capture an electron from the conduction-band bottom, which frees 1.70 eV. Its luminescence isn't settled, since its levels aren't, so these numbers are only for information. The atoms then move, by 8.2 amu^½ Å in mass-weighted distance, and give 0.91 eV to phonons, so the emission peaks at 0.79 eV. Of that relaxation, 0.12 eV is the correction for the cell's size, mostly for the ions' polarisation beyond it. The motion and its forces are only those within the cell. By the forces that set off that motion, the phonons' mean energy is 42 meV, and so the Huang–Rhys factor is 22. That makes the band 0.46 eV wide at half its height in the cold, and 0.56 eV at 300 K. The two states' parabolas cross 0.17 eV up, which is the classical barrier to capture without light. Any error in HSE06's gap passes into these energies.", "At a charge of −1 at least one starting structure didn't settle, or rearranged the whole cell, and is left out."], "on_the_method": {"known_error": "Twenty donors' levels were 0.15 eV from measured ones on average, but the seven deeper than 0.1 eV were 0.4 off and the worst 1.4; formation energies were 0.5 eV off for Schottky and Frenkel pairs, nearly all in halides, and a like calculation of neutral oxygen vacancies was 0.8 eV off."}}, "run_times": {"this_property": ["Our DFT code, r²SCAN single point (56 atoms, 18 k-points): 10 s on 16 vCPUs (AMD EPYC).", "Our DFT code, HSE06 single point with band energies (56 atoms, 18 k-points, bands at 4 k-points): 7.4 min on 32 vCPUs (AMD EPYC).", "Our DFT code, r²SCAN single point with band energies (56 atoms, 30 k-points, bands at 4 k-points): 18 s on 16 vCPUs (AMD EPYC).", "Our DFT code, r²SCAN DFPT Γ-point phonons, permittivity and Born charges with their ground state (56 atoms, 36 k-points, further k-points of its own for the field's response): 6.7 min on 16 vCPUs (AMD EPYC).", "pydefect, finite-size charge corrections, 12 runs: 2 to 4 s each on 4 vCPUs (AMD EPYC), summing to 35 s.", "Its runs, timed or not, include those on the perfect crystal, and any on an element, but not those behind its hull of competing phases."]}}